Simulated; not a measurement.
{"formula": "Ba2TiOF6", "space_group": "Cc", "property": "band gap", "method": {"name": "HSE06, without phonons or spin–orbit coupling, but for the values that name the coupling", "program": "dft", "known_error": "In our tests on 35 oxides of early transition metals to which it gave over 4 eV, HSE06's gap was always wider than the measured one, mostly an edge of absorption, by 1.0 eV on average."}, "notes": ["Coordinates of k are in the reciprocal axes of the conventional cell."], "structure": {"cell": {"a": 11.412, "b": 9.306, "c": 7.224, "beta": 126.72}, "sites": [["Ba", "4a", 0, 0.1204, 0], ["Ba", "4a", 0.2027, 0.3264, 0.6549], ["Ti", "4a", 0.3765, 0.0062, 0.5687], ["O", "4a", 0.372, 0.0629, 0.7931], ["F", "4a", 0.0016, 0.1457, 0.3716], ["F", "4a", 0.0582, 0.4053, 0.177], ["F", "4a", 0.1871, 0.0863, 0.8901], ["F", "4a", 0.2814, 0.1824, 0.3908], ["F", "4a", 0.3164, 0.4585, 0.0477], ["F", "4a", 0.4768, 0.1688, 0.2085]], "relaxed_in": "r²SCAN", "starting_structure": "a measured one from the Crystallography Open Database"}, "values": {"band_gap_eV": 5.86, "gap_type": "direct", "valence_top_at": "zone-boundary point k = (0, 1, 0)", "conduction_bottom_at": "zone-boundary point k = (0, 1, 0)", "least_direct_gap_eV": 5.86, "band_gap_with_spin_orbit_eV": 5.85}, "ground_state": {"method": "r²SCAN", "program": "dft", "energy_above_hull_meV_per_atom": 7, "band_gap_eV": 4.45, "magnetic_order": "none"}, "notes_on_the_results": {"notes": ["The gap with spin–orbit coupling is HSE06's, less the 0.01 eV that the coupling takes from the gap in r²SCAN on this structure."]}, "run_times": {"this_property": ["HSE06 single point with band energies (20 atoms, 18 k-points, bands at 2 k-points): 84 s on 16 vCPUs (Intel Xeon).", "r²SCAN+SOC single point with band energies (20 atoms, 32 k-points, with a search for the band edges): 4.5 min on 16 vCPUs (AMD EPYC).", "Together these used 95 vCPU-minutes.", "Of these, the runs added for a study of the band edges with spin–orbit coupling used 73 vCPU-minutes."]}}